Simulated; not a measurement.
{"formula": "Mg5InGa", "space_group": "P4/mmm", "property": "plasma frequency and Fermi velocity", "method": {"name": "r²SCAN", "program": "The DFT code and BoltzTraP2 26.3.1", "known_error": "In our tests on 28 metals, its plasma frequencies missed the measured ones by 13% in the median and were mostly too high, most of all in the magnets Fe and FeSn, at 1.7 and 2.6 times the measured."}, "notes": ["BoltzTraP2 interpolated the bands from 324 irreducible k-points. The sums over the Fermi surface are at 300 K, without spin–orbit coupling. The plasma frequency is Drude's, unscreened. All electrons are taken to have one mean free path λ, which isn't calculated. Correlations that make electrons heavier are left out."], "values": {"plasma_frequency_eV": 6.15, "rms_fermi_velocity_1e5_m_per_s": 10.1, "resistivity_times_mean_free_path_1e-16_ohm_m2": 14.0, "lowest_plasma_frequency_eV": 6.05, "highest_plasma_frequency_eV": 6.34, "resistivity_times_mean_free_path_along_best_axis_1e-16_ohm_m2": 13.2, "resistivity_times_mean_free_path_along_worst_axis_1e-16_ohm_m2": 14.4}, "structure": {"cell": {"a": 4.542, "c": 7.613}, "sites": [["Mg", "1a", 0, 0, 0], ["Mg", "4i", 0, 0.5, 0.2921], ["In", "1c", 0.5, 0.5, 0], ["Ga", "1d", 0.5, 0.5, 0.5]], "relaxed_in": "r²SCAN", "starting_structure": "a calculated one from the Alexandria database"}, "ground_state": {"method": "r²SCAN", "program": "dft", "energy_above_hull_meV_per_atom": 49, "magnetic_order": "none"}, "notes_on_the_results": {"notes": ["The plasma frequency is 6.05 eV in the ab plane and 6.34 along c, with a root mean square of 6.15. On their own k-mesh, these sums have 0.32 states per eV and atom at the Fermi level.", "The resistivity times λ is 14.4 × 10⁻¹⁶ Ω m² in the ab plane and 13.2 along c, with a harmonic mean of 14.0."]}, "run_times": {"this_property": ["r²SCAN single point with band energies, 2 runs (7 atoms, 294 k-points): 11 s (bands at 60 k-points) and 14 s (bands at 129 k-points) on 4 vCPUs (Intel Xeon).", "r²SCAN single point with band energies, 3 runs (7 atoms, 294 k-points): from 7 s to 10 s (both of those: bands at 320 k-points) on 16 vCPUs (Intel Xeon), summing to 24 s.", "BoltzTraP2, band interpolation and Boltzmann transport, 3 runs (7 atoms, 6 bands): from 9 s (60 irreducible k-points) to 14 s (324 irreducible k-points) on 4 vCPUs (AMD EPYC), summing to 33 s.", "Together these used 10 vCPU-minutes."]}}